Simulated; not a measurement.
{"formula": "HfRu", "space_group": "Pm-3m", "property": "relaxed structure and ground state", "method": {"name": "r²SCAN0", "program": "dft", "in_general": "The crystal is relaxed with density functional theory in a plane-wave PAW code, using r²SCAN0, a hybrid of r²SCAN with a quarter of exact exchange, with spin. DFT starts from a learned potential's guess (PET-MAD or PET-OMat) where that lies near the starting structure, and from the starting structure too where the guess goes far. A few collinear magnetic orders are tried wherever a moment survives, and the relaxation keeps the starting symmetry unless such an order lowers it. All this is at 0 K, for perfectly ordered crystals, without zero-point energy, spin–orbit coupling, a Hubbard U or long-range dispersion forces. Here r²SCAN relaxes each crystal first and searches its magnetic orders. r²SCAN0 then relaxes it again on a coarser k-mesh, and its energy is corrected to the usual mesh by the change that r²SCAN shows between the two. In HSE06, where we tested it, that leaves an error of about 2 meV per atom in an insulator, and up to 20 in a metal. Where both functionals give a crystal no moments and a gap of over 0.15 eV, and r²SCAN shows that the coarser mesh displaces its structure, that is corrected in the same way."}, "notes": ["r²SCAN0 began from r²SCAN's result, and ran on a coarser k-mesh. Its energy is corrected to the usual mesh by the change that r²SCAN shows between the two, which in a metal leaves it uncertain by 5 to 20 meV per atom."], "values": {"volume_Å3_per_atom": 16.77, "density_g_per_cm3": 13.84, "formation_energy_eV_per_atom": -1.146, "band_gap_eV": 0.0, "magnetic_order": "none"}, "structure": {"cell": {"a": 3.225}, "sites": [["Hf", "1a", 0, 0, 0], ["Ru", "1b", 0.5, 0.5, 0.5]], "relaxed_in": "r²SCAN0", "starting_structure": "a measured one from the Crystallography Open Database", "before_relaxation": {"space_group": "Pm-3m", "cell": {"a": 3.233}, "sites": [["Hf", "1a", 0, 0, 0], ["Ru", "1b", 0.5, 0.5, 0.5]]}}, "measured": ["Measured at an unlisted temperature: a = 3.233 Å (Moscow university chemistry bulletin 27, 96, 1972; COD 1538250). The relaxed volume is 0.7% smaller."], "notes_on_the_results": {"notes": ["Relaxed HfRu: space group Pm-3m, 2 atoms in the primitive cell, 16.77 Å³ per atom, 13.84 g/cm³", "Neighbours: Hf has 8 Ru at 2.79 Å and 6 Hf at 3.23 Å. Ru has 8 Hf at 2.79 Å and 6 Ru at 3.23 Å.", "Formation energy: −1.146 eV per atom, from hcp Hf (space group P6_3/mmc) and hcp Ru (space group P6_3/mmc).", "Magnetism: no moments. No lower state with moments came from a search in r²SCAN, or from a start with high spins in r²SCAN0.", "r²SCAN had relaxed the crystal to 16.86 Å³ per atom.", "Band gap (r²SCAN0): none, so it is a metal."]}, "run_times": {"this_calculation": ["r²SCAN single point, 6 runs (2 atoms): from 4 s (1,458 k-points, light settings) to 6 s (6,912 k-points) on 4 vCPUs, summing to 29 s.", "r²SCAN relaxation, 2 runs (2 atoms): 7 s (2,916 k-points, 5 steps) and 8 s (6,912 k-points, 4 steps) on 4 vCPUs (AMD EPYC).", "r²SCAN0 single point, 3 runs (2 atoms, 1,372 k-points): from 36 s to 2.4 min (spin-polarised) on 16 vCPUs, summing to 4.3 min.", "r²SCAN0 relaxation (2 atoms, 1,372 k-points, 4 steps): 1.7 min on 16 vCPUs (AMD EPYC).", "Together these used 98 vCPU-minutes."]}}